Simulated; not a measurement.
{"formula": "RbNa3Ca4Cl12", "space_group": "Im-3", "property": "Bader charges", "method": {"name": "r²SCAN+rVV10, with Bader's analysis of the density", "program": "our DFT code", "known_error": "In our tests on over 100 crystals, our DFT code's and VASP's mean charges of an element differed by 0.01 e in the median, and by about 0.3 e at most, in perchlorates, where our DFT code's match a calculation with all the electrons."}, "notes": ["A Bader charge is not an oxidation state: in a salt it's usually smaller, and in an alloy it also counts how the atoms share the space.", "Our own script averages the atoms' charges, and gives any maximum of the density on a bond between two like atoms of a non-metal or metalloid to those atoms.", "The remaining notes are on the crystal's structure and ground state.", "The gap of a halide in r²SCAN+rVV10 is typically 25 to 35% too narrow, by our tests."], "values": {"mean_charges_e": {"Rb": 0.88, "Na": 0.9, "Ca": 1.6, "Cl": -0.83}, "mean_basin_volumes_Å3": {"Rb": 28.4, "Na": 10.7, "Ca": 12.8, "Cl": 35.1}}, "structure": {"cell": {"a": 10.226}, "sites": [["Rb", "2a", 0, 0, 0], ["Na", "6b", 0, 0.5, 0.5], ["Ca", "8c", 0.25, 0.25, 0.25], ["Cl", "24g", 0, 0.1818, 0.3045]], "relaxed_in": "r²SCAN+rVV10", "starting_structure": "a calculated one from the Alexandria database"}, "ground_state": {"method": "r²SCAN+rVV10", "program": "our DFT code", "energy_above_hull_meV_per_atom": 24, "magnetic_order": "none"}, "run_times": {"this_property": ["Our DFT code, r²SCAN+rVV10 single point with Bader charges (20 atoms, 5×5×5 k-mesh): 8 s on 16 vCPUs (Intel Xeon)."]}}